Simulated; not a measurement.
{"formula": "KMnNpTe3", "space_group": "P2_1/m", "property": "relaxed structure and formation energy", "method": {"name": "r²SCAN+rVV10", "program": "dft", "known_error": "On compounds of Pa to Cm in our tests, with or without rVV10, it missed over 50 measured formation enthalpies by 0.07 to 0.08 eV per atom and 147 volumes by 2.2% on average."}, "notes": ["A learned potential took the relaxation's first steps, and DFT finished it. No distortion of lower symmetry was looked for, except any that an order of spins or orbitals brings, so the crystal may be unstable against one.", "The values with spin–orbit coupling rest on a further run, with no atom moved and the spins started along c. All the others leave it out. With Pa to Cm we haven't tested the coupling's effect on the formation energy against measurement, and it can differ much between functionals and between programs.", "The hull is built from a list of measured and predicted phases of these elements, in the same method. Most of those were relaxed by a learned potential and then loosely by DFT, which in a few left the potential's cell as it was.", "In our tests the cohesive energies of 22 transition metals missed by 0.4 eV per atom on average, and a compound carries its elements' errors in proportion.", "In our tests the cohesive energies of Th to Cm missed by up to 1 eV per atom.", "A label such as Te1 counts that element's sites, in the structure's order.", "The formation energy is relative to bcc K, antiferromagnetic δ-Mn (lower in r²SCAN+rVV10 than its usual form), α-Np and trigonal Te.", "Our list of phases has no other structure of this formula, so none was compared.", "A partly filled 5f shell has several states in r²SCAN, and a calculation can end in one that is up to 0.1 eV per atom above the lowest, with another gap and another ranking of the magnetic orders.", "The moments on neptunium are the spins alone, without the orbital moment, which opposes the spin and is usually as large or larger. The real moments on neptunium, and their order, may be quite different, or they may vanish.", "Neptunium has no stable isotope, so this crystal is radioactive.", "Its gap is called direct or indirect in the zone of the magnetic cell, which is twice as large as the crystal's primitive cell and folds its bands.", "With moments on an open 5f shell, the gap in r²SCAN+rVV10 was typically one to two thirds of HSE06's in our tests, both without spin–orbit coupling, which may narrow them.", "r²SCAN+rVV10 can choose the wrong magnetic order, or give one to a crystal that really has none."], "values": {"formation_energy_eV_per_atom": -1.134, "energy_above_hull_meV_per_atom": null, "cohesive_energy_eV_per_atom": 3.94, "band_gap_eV": 0.7, "gap_is_direct": false, "least_direct_gap_eV": 0.89, "density_g_per_cm3": 5.6, "volume_Å3_per_atom": 35.31, "magnetic_order": "antiferromagnetic", "kind_of_order_is_decided_in_this_method": true, "net_moment_μB_per_formula_unit": 0.0, "formation_energy_with_spin_orbit_eV_per_atom": -1.096, "band_gap_with_spin_orbit_eV": 0.66, "dimensions_of_bonding": 3, "is_polar": false, "nearest_neighbours_Å": {"Mn–Te": 2.68, "Np–Te": 3.12, "K–Te": 3.5}, "neighbours": {"K": "7 Te at 3.50 to 3.72 Å", "Mn": "4 Te (1 at 2.68, 1 at 2.72 and 2 at 2.76 Å) and 2 Mn at 3.13 Å [MnTe₄ tetrahedron]", "Np": "6 Te at 3.12 to 3.26 Å [NpTe₆ octahedron]", "Te1": "1 Mn at 2.68 Å, 2 Np at 3.15 Å and 3 K (2 at 3.57 and 1 at 3.64 Å)", "Te2": "3 Np (1 at 3.12 and 2 at 3.13 Å) and 2 K at 3.50 Å", "Te3": "3 Mn (1 at 2.72 and 2 at 2.76 Å), 1 Np at 3.26 Å and 2 K at 3.72 Å"}, "shortest_distances_of_other_pairs_Å": {"Mn–Np": 3.79}, "lowest_mixture_of_other_formulas": null, "energy_above_that_mixture_meV_per_atom": null}, "structure": {"cell": {"a": 9.576, "b": 4.49, "c": 10.215, "beta": 105.27}, "sites": [["K", "2e", 0.1988, 0.25, 0.2345], ["Mn", "2e", 0.0791, 0.25, 0.5987], ["Np", "2e", 0.6722, 0.25, 0.1434], ["Te", "2e", 0.1001, 0.25, 0.8655], ["Te", "2e", 0.5458, 0.25, 0.8286], ["Te", "2e", 0.7904, 0.25, 0.4729]], "relaxed_in": "r²SCAN+rVV10", "before_relaxation": {"source": "a calculated one from the Alexandria database", "space_group": "P2_1/m", "cell": {"a": 9.69, "b": 4.493, "c": 10.332, "beta": 107.48}, "sites": [["K", "2e", 0.2032, 0.25, 0.237], ["Mn", "2e", 0.0825, 0.25, 0.5939], ["Np", "2e", 0.6732, 0.25, 0.149], ["Te", "2e", 0.1064, 0.25, 0.8607], ["Te", "2e", 0.5423, 0.25, 0.8353], ["Te", "2e", 0.7876, 0.25, 0.4689]]}}, "notes_on_the_results": {"notes": ["A run with spin–orbit coupling can settle in several states, so it was started both afresh and from the saved density of a run without the coupling. The two ended under 1 meV per Np atom apart, which is too close to rank. The values with the coupling are those of the fresh start, and the start from the density had a gap of 0.56 eV. These starts can't rule out a still lower state. Each run that read the density was on the DFT code, and its time includes a repeat of the run that saved it.", "Through its 4 Te, Mn shares edges with 2 Mn and 2 Np, and corners with 2 Mn (Mn–Te–Mn 109°) and 1 Np. Through its 6 Te, Np shares edges with 2 Mn and 4 Np, and a corner with 1 Mn. That count leaves out K."]}, "run_times": {"relaxation_and_ground_state": ["The learned potential PET-OMat, first guess at the structure, which DFT may not use (12 atoms): 12 s on 4 vCPUs (Intel Xeon).", "r²SCAN+rVV10 single point, 8 runs (12 atoms, spin-polarised): from 1.8 min (32 k-points, light settings) to 7.5 min (30 k-points, light settings) on 4 vCPUs (Intel Xeon), summing to 25 min.", "r²SCAN+rVV10 single point, 24 runs (spin-polarised): from 17 s (12 atoms, 36 k-points, light settings) to 5.1 min (24 atoms, 18 k-points, light settings) on 16 vCPUs, summing to 39 min.", "r²SCAN+rVV10 relaxation, 6 runs (spin-polarised): from 2.7 min (12 atoms, 80 k-points, 2 steps) to 24 min (24 atoms, 24 k-points, 9 steps) on 16 vCPUs (Intel Xeon), summing to 68 min.", "r²SCAN+rVV10 single point with band energies, 3 runs (24 atoms, spin-polarised): from 11 min (40 k-points, bands at 32 k-points) to 14 min (16 k-points, bands at 14 k-points) on 16 vCPUs (Intel Xeon), summing to 37 min.", "r²SCAN+rVV10+SOC single point with band energies, 2 runs (24 atoms, 16 k-points, bands at 14 k-points): 35 to 37 min each on 16 vCPUs (Intel Xeon).", "Together these used 59 vCPU-hours."]}}